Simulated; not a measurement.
{"formula": "C4H14N12O2", "space_group": "P2_1/c", "property": "effective masses", "method": {"name": "r²SCAN+rVV10 without spin–orbit coupling or phonons, as the bare bands' conductivity masses, averaged over each edge's carriers at 300 K", "program": "The DFT code and BoltzTraP2 26.3.1"}, "notes": ["A carrier's mass is the harmonic mean over directions.", "The distance to the next band is the least at one k-point, among the states within 0.1 eV of the edge.", "A density-of-states mass gives the effective density of states at 300 K, and can lie under the conductivity mass where a band isn't parabolic.", "Values are capped at 50 mₑ. A heavier mass is only rough, and the interpolation's noise can make it far too light.", "Coordinates of k are in the reciprocal axes of the conventional cell.", "The remaining notes are on the crystal's structure and ground state.", "In a crystal of molecules, the gap in r²SCAN+rVV10 was typically 35 to 45% narrower than by G₀W₀ in our tests."], "structure": {"cell": {"a": 5.077, "b": 8.228, "c": 12.266, "beta": 99.88}, "sites": [["C", "4e", 0.0285, 0.1871, 0.4199], ["C", "4e", 0.3826, 0.0357, 0.4679], ["H", "4e", 0.1532, 0.5837, 0.3119], ["H", "4e", 0.1823, 0.6517, 0.4991], ["H", "4e", 0.2223, 0.1409, 0.6665], ["H", "4e", 0.3081, 0.6342, 0.7289], ["H", "4e", 0.3939, 0.0272, 0.8667], ["H", "4e", 0.4224, 0.2138, 0.1267], ["H", "4e", 0.4525, 0.7041, 0.1847], ["O", "4e", 0.2947, 0.5734, 0.377], ["N", "4e", 0.0574, 0.097, 0.3327], ["N", "4e", 0.1611, 0.7026, 0.5735], ["N", "4e", 0.2261, 0.1522, 0.5069], ["N", "4e", 0.2414, 0.2276, 0.6093], ["N", "4e", 0.2831, 0.0021, 0.3642], ["N", "4e", 0.3746, 0.6842, 0.662]], "relaxed_in": "r²SCAN+rVV10", "starting_structure": "a measured one from the Crystallography Open Database"}, "values": {"electron_mass_mₑ": 6.9, "electron_masses_by_direction_mₑ": {"at 14° from the normal to the ab plane": 4.0, "along b": 7.9, "at 14° from a": 17}, "electron_density_of_states_mass_mₑ": 6.0, "effective_density_of_conduction_states_at_300_K_per_cm3": 3.7e+20, "conduction_bottom_at": "Γ", "distance_to_the_next_conduction_band_eV": 0.0, "hole_mass_mₑ": 7.5, "hole_masses_by_direction_mₑ": {"along a": 3.0, "along b": 16, "normal to the ab plane": "over 50"}, "hole_density_of_states_mass_mₑ": 9.6, "effective_density_of_valence_states_at_300_K_per_cm3": 7.5e+20, "valence_top_at": "zone-boundary point k = (0.5, 0, −0.5)", "distance_to_the_next_valence_band_eV": 0.0}, "ground_state": {"method": "r²SCAN+rVV10", "program": "dft", "energy_above_hull_meV_per_atom": 245, "magnetic_order": "none"}, "notes_on_the_results": {"notes": ["Holes, whose edge lies at the zone-boundary point k = (0.5, 0, −0.5): 3.03 mₑ along a, 16.0 along b and 110 normal to the ab plane, with a harmonic mean of 7.45. Their density-of-states mass, with all bands and valleys, is 9.60 mₑ. Two bands meet at the edge, to within 5 meV.", "The remaining notes are on the crystal's structure and ground state.", "Its volume ends 6% smaller than in the measured structure from which it began. The calculation leaves out thermal and zero-point expansion."], "on_the_method": {"known_error": "We have no test on crystals of molecules or on bands as narrow as its electrons' and holes', whose masses depend strongly on the functional, and whose real carriers often hop as small polarons."}}, "run_times": {"this_property": ["r²SCAN+rVV10 single point with band energies, 6 runs (64 atoms, 24 k-points): from 7 s (bands at 1 k-point) to 43 s (bands at 320 k-points) on 16 vCPUs (AMD EPYC), summing to 2.5 min.", "BoltzTraP2, band interpolation and Boltzmann transport (64 atoms, 4 bands, 280 irreducible k-points): 4 s on 4 vCPUs (AMD EPYC).", "Together these used 41 vCPU-minutes."]}}